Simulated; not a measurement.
{"formula": "K2Ti6O13", "space_group": "C2/m", "property": "the gap and the moments in a hybrid functional", "method": {"name": "a hybrid functional, starting from the crystal as relaxed in r²SCAN", "program": "dft", "settings": {"hybrid": "B3LYP"}, "run_in": "B3LYP", "as_run": ["The DFT code calculated the crystal as relaxed in r²SCAN, with no atom moved, in B3LYP, which has 20% exact exchange at every range, with parameters fitted to molecules."], "in_general": "Bands and any moments are made self-consistent in the hybrid from the ground state's magnetic order, with atoms held and without spin–orbit coupling. The less a crystal screens, the more exact exchange it needs. In our tests against 125 nonmagnetic solids' measured gaps, HSE06 was mostly nearer where PBE0 gave under 5 eV, which averaged 0.5 too wide. PBE0 was nearer above. Beyond 6.5 eV both fell short. The DFT code gives the levels and the moments, and our own scripts find the band edges among them."}, "notes": ["The DFT code calculated the crystal as relaxed in r²SCAN, with no atom moved, in B3LYP, which has 20% exact exchange at every range, with parameters fitted to molecules."], "values": {"band_gap_by_B3LYP_in_eV": 4.75}, "structure": {"cell": {"a": 15.625, "b": 3.787, "c": 9.138, "beta": 99.81}, "sites": [["K", "4i", 0.4545, 0, 0.2448], ["Ti", "4i", 0.1146, 0, 0.0965], ["Ti", "4i", 0.1709, 0, 0.4376], ["Ti", "4i", 0.2319, 0, 0.7761], ["O", "2a", 0, 0, 0], ["O", "4i", 0.0779, 0, 0.2908], ["O", "4i", 0.1346, 0, 0.6159], ["O", "4i", 0.1669, 0, 0.9157], ["O", "4i", 0.2392, 0, 0.2406], ["O", "4i", 0.2965, 0, 0.5716], ["O", "4i", 0.3581, 0, 0.887]], "relaxed_in": "r²SCAN", "starting_structure": "a measured one from the Crystallography Open Database"}, "notes_on_the_results": {"notes": ["Band gap (B3LYP): 4.75 eV, indirect, from the zone-boundary point k = (0.5, 0.5, −0.5) to Γ. The least direct gap is 4.82 eV, at a point near k = (1, 0.38, 0). r²SCAN's own gap is 3.29 eV, and its least direct gap is 3.37 eV. Here k is in the reciprocal axes of the conventional cell."]}, "run_times": {"this_calculation": ["B3LYP single point with band energies (21 atoms, 25 k-points, bands at 8 k-points): 59 s on 16 vCPUs (AMD EPYC)."]}}